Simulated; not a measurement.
{"formula": "SrNi2Sn2", "space_group": "P4/nmm", "property": "orbital make-up of the electronic states", "method": {"name": "r²SCAN, with Löwdin's projections of the states", "program": "our DFT code", "known_error": "In our tests on 61 crystals, our DFT code and VASP agreed within 0.05 eV on a centre and 1 point on a share nine times in ten, but another choice of orbitals often changes a share by 10 to 60% of itself, and typically moves a centre by 0.1 eV, or by 0.3 for an early metal's d and 0.7 for a metal's p."}, "notes": ["Our DFT code projects the states on free atoms' orbitals, made orthogonal by Löwdin's method, and our own script averages over energy, so counts and shares are approximate.", "A shell's centre is the mean energy of the middle 80% of its filled states, over all its element's atoms, and its marks are the means around their 10% and 90% points. Its count includes its share of the bonds, so a formally empty shell has one too.", "Energies are from the Fermi level, and states are counted down to −12 eV, or −17 for Sn 5s and Sn 5p. A shell may have gaps between its marks, so its centre is a mean and needn't be a level. Weight in a distant band can pull a mark far out, and the centre too.", "Densities of states are of both spins, and are converged to about 5%, except beside narrow peaks and in dips. Those at the Fermi level are averaged over about 0.1 eV, so beside a steep edge they take in its tail.", "The rest of the states lies in shells that aren't named, such as most elements' outer s, or in no orbital, as between the atoms. Most metals' empty p shells aren't projected on, so their neighbours' counts and shares take in part of that weight.", "The empty d shell of Sr is projected on for the shares, and not for the counts.", "The d shell of Sr is wide enough to take in part of the neighbours' states, so its weight at the Fermi level can be too high.", "These states are calculated without spin–orbit coupling, which would split Sn 5p."], "values": {"filled_shells": {"Ni 3d": {"electrons_per_atom": 9.0, "centre_eV": -1.65, "lower_mark_eV": -2.7, "upper_mark_eV": -0.8}, "Sn 5s": {"electrons_per_atom": 1.5, "centre_eV": -7.58, "lower_mark_eV": -9.5, "upper_mark_eV": -3.4}, "Sn 5p": {"electrons_per_atom": 3.2, "centre_eV": -2.78, "lower_mark_eV": -5.5, "upper_mark_eV": -0.6}}, "states_at_the_fermi_level_per_eV_per_atom": 0.57, "mean_states_per_eV_per_atom_in_ranges_from_the_fermi_level": {"−1.5 to 0 eV": 1.22, "−0.3 to 0 eV": 0.67, "0 to 0.3 eV": 0.51, "0 to 1.5 eV": 0.43}, "shares_at_the_fermi_level_percent": {"Ni 3d": 42, "Sn 5p": 33, "Sr 4d": 16, "Sn 5s": 3, "the rest": 7}, "states_at_the_fermi_level_per_eV_per_atom_of_its_element": {"Sr 4d": 0.45, "Ni 3d": 0.59, "Sn 5s": 0.037, "Sn 5p": 0.46}}, "structure": {"origin_choice": 2, "cell": {"a": 4.483, "c": 10.31}, "sites": [["Sr", "2c", 0.25, 0.25, 0.2426], ["Ni", "2a", 0.75, 0.25, 0], ["Ni", "2c", 0.25, 0.25, 0.6279], ["Sn", "2b", 0.75, 0.25, 0.5], ["Sn", "2c", 0.25, 0.25, 0.8807]], "relaxed_in": "r²SCAN", "starting_structure": "a calculated one from the Open Quantum Materials Database"}, "ground_state": {"method": "r²SCAN", "program": "our DFT code", "energy_above_hull_meV_per_atom": 22, "magnetic_order": "none"}, "notes_on_the_results": {"notes": ["Within 1.5 eV of the Fermi level the density of states, per eV and atom and averaged over about 0.1 eV, is highest (4.95) at the lower end of that range. Within 1.5 eV of the Fermi level it is lowest (0.28) at the upper end of that range."]}, "run_times": {"this_property": ["Our DFT code, r²SCAN single point with density of states, 2 runs (10 atoms, 256 k-points, 1,575-point k-mesh for the density of states): 21 to 23 s each on 16 vCPUs (AMD EPYC).", "Of these, the runs added for the analysis of the shells (methods run: r²SCAN) used 6.1 vCPU-minutes.", "Of these, the runs added for the analysis of the Fermi level (methods run: r²SCAN) used 5.6 vCPU-minutes.", "A calculation may also rest on runs that weren't added for it."]}}